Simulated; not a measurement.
{"formula": "Zn2TeSe", "space_group": "P-4m2", "property": "point defect", "of": {"defect": "Zn vacancy"}, "method": {"name": "HSE06 supercell at one k-point, with the atoms held where r²SCAN+rVV10 left them after a search in PBEsol, and corrected for its size", "program": "VASP 6.6.1, with our DFT code for the band gap and the permittivities, and pydefect 0.10.1 for the correction", "known_error": "This sort of defect wasn't checked systematically, but donors' levels deeper than 0.1 eV were 0.3 eV from measured ones on average, and anion vacancies' 0.5 eV."}, "notes": ["Charges from +2 to −2 were calculated, in a supercell of 48 atoms whose images lie 11.0 Å apart. There, at one mean-value k-point, away from Γ, VASP relaxed 24 defect structures with PBEsol, and then, with r²SCAN+rVV10, the best at each charge that the defect held. A relaxation stops, often at its first step in the second functional, once it is predicted to gain under 4 meV more in the first or 8 meV in the second, and that gain is counted. One that runs out of steps may have up to 50 meV left. The size correction (after Kumagai and Oba) uses a static permittivity of 9.9 to 10.1 by axis.", "At a charge of 0 or above, the vacancy's holes can bond the anions around it in many ways. So further starting structures brought those anions together, or moved one towards the empty site. The most promising new structures, if any, were also relaxed in r²SCAN+rVV10, and count where it finds them clearly lower. A still lower one isn't ruled out.", "The remaining notes are on the crystal's structure and ground state.", "The gap in r²SCAN+rVV10 is typically 20 to 30% too narrow, by our tests.", "With spin–orbit coupling a gap in r²SCAN+rVV10 is usually too narrow, so it needn't be nearer the real one than the gap without."], "caution": "Some of these results are doubtful; see the notes after them.", "values": {"host_band_gap_eV": 1.99, "stable_charges": [0, -1, -2], "transition_levels": [{"charges": "0/-1", "above_valence_band_eV": null, "below_conduction_band_eV": null}, {"charges": "-1/-2", "above_valence_band_eV": 0.94, "below_conduction_band_eV": 1.05}]}, "structure": {"cell": {"a": 4.152, "c": 5.847}, "sites": [["Zn", "2g", 0, 0.5, 0.2686], ["Te", "1a", 0, 0, 0], ["Se", "1c", 0.5, 0.5, 0.5]], "relaxed_in": "r²SCAN+rVV10", "starting_structure": "an ordered model of a disordered alloy, made by putting other elements into a structure from the Materials Project or the Crystallography Open Database and relaxing it with the learned potential PET-OMat"}, "ground_state": {"method": "r²SCAN+rVV10", "program": "our DFT code", "energy_above_hull_meV_per_atom": 25, "magnetic_order": "none"}, "repeats": [{"of": "the study of a defect in HSE06", "report": ["Where the record gives no value, any figure that this repeat has for it isn't a value either.", "Our DFT code repeated one HSE06 run for each charge that counts, on the structure that was picked from VASP's runs, with its own PAW files. Counting from the valence-band top, it has (0/−1) at 0.26 eV (0.27 eV); (−1/−2) at 0.95 eV (0.94 eV). VASP's values are in brackets. The gap, the step from the supercell's k-point to the true valence-band top and the permittivity weren't repeated. Our DFT code's orbitals weren't examined, so VASP's runs decide which states count.", "VASP finds no donor level, and the states that our DFT code repeated give none."], "run_times": {"this_calculation": ["Our DFT code, HSE06 single point, 5 runs (1 k-point): from 65 s (47 atoms, charged cell) to 2.1 min (47 atoms, spin-polarised, charged cell) on 16 vCPUs, summing to 6.8 min.", "pydefect, finite-size charge corrections, 3 runs: 2 s each on 4 vCPUs, summing to 6 s.", "Our DFT code, r²SCAN+rVV10 single point with band energies (4 atoms, 245 k-points, bands at 26 k-points): 8 s on 4 vCPUs (AMD EPYC).", "Together these used 1.8 vCPU-hours."]}}], "notes_on_the_results": {"notes": ["VASP then ran HSE06 on four of the defect's structures and on the perfect cell, with the atoms held. Those are the states that were stable in r²SCAN or might become so, and the hybrid hasn't tested any other charge. The valence-band top is the perfect cell's highest level, moved by r²SCAN's step from its k-point to the true top, and the gap of 2.0 eV is HSE06's by our DFT code. These values leave out spin–orbit coupling, which narrows the ground state's gap by 0.23 eV.", "A carrier is widely spread in the hybrid. In so small a cell its exchange with itself and the size correction then make its level too deep, so that isn't settled. In our tests such acceptors came out 0.15 to 0.35 eV deeper than measured.", "As the Fermi level rises through the gap, the defect's charge goes from 0 to −1, then −2. (0/−1) isn't settled, and came out 0.27 eV above the valence-band top and 1.72 eV below the conduction-band bottom. (−1/−2) lies 0.94 eV above the valence-band top and 1.05 eV below the conduction-band bottom. No positive state was found to be stable in the gap (though +2 misses by only 0.01 eV).", "Counting from the valence-band top, the study from r²SCAN+rVV10's energies, in the same gap, has (0/−1) at 0.17 eV; (−1/−2) at 0.71 eV.", "At a charge of −2, its 2 nearest Se (at first 2.48 Å away) move about 0.05 Å inwards, and its 2 nearest Te (at first 2.60 Å away) move about 0.2 Å inwards. At a charge of −1, with one unpaired electron and 62% of the atoms' spin on two Te, its 2 nearest Se (at first 2.48 Å away) move about 0.05 Å inwards, and its 2 nearest Te (at first 2.60 Å away) move about 0.2 Å inwards. At a charge of 0, its 2 nearest Se (at first 2.48 Å away) move about 0.05 Å inwards, and its 2 nearest Te (at first 2.60 Å away) move about 0.25 Å inwards.", "At a charge of 0 and −1 a carrier has a wide orbital, which in so small a cell gains up to 0.11 eV too much by exchange with itself, so it may be bound that much less.", "The remaining notes are on the crystal's structure and ground state.", "Another structure of this formula, one from Alexandria in space group I-42d, lies 11 meV per atom below the crystal."]}, "run_times": {"this_property": ["Our DFT code, r²SCAN single point, 2 runs (4 atoms): 8 s (96 k-points) and 14 s (392 k-points) on 4 vCPUs (Intel Xeon).", "Our DFT code, r²SCAN single point with band energies, 3 runs (4 atoms): from 7 s (96 k-points, bands at 3 k-points) to 19 s (96 k-points, bands at 78 k-points) on 4 vCPUs (Intel Xeon), summing to 35 s.", "Our DFT code, HSE06 single point with band energies (4 atoms, 108 k-points, bands at 1 k-point): 13 s on 16 vCPUs (AMD EPYC).", "Our DFT code, r²SCAN DFPT Γ-point phonons, permittivity and Born charges with their ground state (4 atoms, 150 k-points, 968-point k-mesh for the density and further k-points of its own for the field's response): 1.9 min on 4 vCPUs (Intel Xeon).", "pydefect, finite-size charge corrections, 24 runs: 2 to 3 s each on 4 vCPUs, summing to 51 s.", "Its runs, timed or not, include those on the perfect crystal, and the semilocal search for the defect's structures."]}}